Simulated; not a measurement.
{"formula": "Cs2Ni(SO4)2·6H2O", "space_group": "P2_1/c", "property": "band gap and magnetic moments under pressure", "method": {"name": "r²SCAN+U (U = 2.4 eV on Ni), from cells of slightly less and more volume with the shape and atoms relaxed, at 0 K", "program": "dft", "known_error": "In our tests of r²SCAN on nine mostly stiff crystals without moments, the gap's dE/d ln V was on average 1.0 eV from the measured one and its dE/dP 7 meV per GPa, though a soft crystal's error per GPa can be many times that, and those tests say nothing of a magnet's slopes."}, "notes": ["The remaining notes are on the crystal's structure and ground state.", "In our tests on oxides of divalent Mn or Ni, the gap in r²SCAN with a U was mostly too narrow, by up to 1.8 eV.", "r²SCAN+U can choose the wrong magnetic order, or give one to a crystal that really has none."], "caution": "Some of these results are doubtful; see the notes after them.", "values": {"gap_slope_with_pressure_meV_per_GPa": null, "gap_slope_with_log_volume_eV": null, "least_direct_gap_slope_with_log_volume_eV": -5.08, "log_moment_slope_with_log_volume": -0.03, "hydrostatic_bulk_modulus_GPa": 28.1}, "structure": {"cell": {"a": 6.362, "b": 12.742, "c": 9.227, "beta": 106.95}, "sites": [["Cs", "4e", 0.3545, 0.1452, 0.6304], ["Ni", "2a", 0, 0, 0], ["H", "4e", 0.015, 0.681, 0.6491], ["H", "4e", 0.0735, 0.5942, 0.7744], ["H", "4e", 0.0845, 0.1282, 0.2347], ["H", "4e", 0.3145, 0.0976, 0.2079], ["H", "4e", 0.3078, 0.6384, 0.5234], ["H", "4e", 0.333, 0.5581, 0.404], ["S", "4e", 0.2588, 0.6456, 0.1037], ["O", "4e", 0.0122, 0.1071, 0.8313], ["O", "4e", 0.0586, 0.6825, 0.1412], ["O", "4e", 0.158, 0.1112, 0.158], ["O", "4e", 0.1978, 0.5782, 0.9675], ["O", "4e", 0.2942, 0.563, 0.499], ["O", "4e", 0.3864, 0.7374, 0.0786], ["O", "4e", 0.3984, 0.5836, 0.2331]], "relaxed_in": "r²SCAN+U (U = 2.4 eV on Ni)", "starting_structure": "a measured one from the Crystallography Open Database"}, "ground_state": {"method": "r²SCAN+U", "program": "dft", "energy_above_hull_meV_per_atom": 0, "band_gap_eV": 4.98, "magnetic_order": "ferromagnetic", "kind_of_order_is_decided_in_this_method": false}, "notes_on_the_results": {"notes": ["With 2% less and more volume (steps of 0.02 in ln V), and the shape and atoms relaxed, in the same magnetic order, the pressure changes by +0.59 and −0.53 GPa, which is a bulk modulus of 28.1 GPa. Each 1% of volume changes a by 0.32%, b by 0.33% and c by 0.29%, and the angles too.", "The r²SCAN+U gap changes by +47 meV when squeezed and by −59 meV when stretched. Those make no single slope. The squeezed side alone gives a dE/d ln V of −2.33 eV and the stretched side −2.95, and neither counts as a result.", "The least direct gap changes by +100 meV when squeezed and by −103 meV when stretched, so its dE/d ln V is −5.08 eV and its dE/dP is 180.8 meV per GPa.", "The integral of the spin density's size, which is 0.07 μB per atom, changes by +0.05% when squeezed and by −0.05% when stretched, so d ln m/d ln V is −0.03. The net moment doesn't change.", "The remaining notes are on the crystal's structure and ground state.", "The magnetic order is undecided, since the lowest states are too close to rank with confidence."]}, "run_times": {"this_property": ["r²SCAN+U relaxation in a fixed cell, 9 runs (62 atoms, 63 k-points, spin-polarised): from 68 s (2 steps) to 2.3 min (6 steps) on 16 vCPUs (AMD EPYC), summing to 16 min.", "r²SCAN+U single point with band energies, 3 runs (62 atoms, 63 k-points, bands at 35 k-points, spin-polarised): 66 to 73 s each on 16 vCPUs (AMD EPYC), summing to 3.5 min.", "Together these used 5.2 vCPU-hours."]}}